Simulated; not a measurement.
{"material": "amorphous Ga₀.₈In₀.₂O₁.₂₉N₀.₁₄ on 4H-SiC", "family": "amorphous insulators on GaN and silicon carbide", "design": {"channel": "4H-SiC", "host": "Ga", "guest": "In", "share": 0.2, "nitrogen": 0.1}, "what": "one periodic stack of amorphous Ga₀.₈In₀.₂O₁.₂₉N₀.₁₄ and 4H-SiC(0001), with two interfaces", "formula": "Ga40In10C120H24N8O75Si120", "method": "Quenched from the melt with the learned potential PET-MAD, and partly relaxed in r²SCAN with the channel's inner planes held. The barriers use this stack's line-up, HSE06 edges for the channel, and dielectric-dependent PBE0 edges for the vibrating glass. The channel is two mirrored halves, whose backs are capped with hydrogen and face each other across a gap.", "check_against_measurements": {"summary": "Barriers for holes were compared with 18 photoemission values from three groups, mostly of simple oxides on GaN. A change of insulator within one group's values was 0.63 eV off, against 1.03 eV for predicting no change, but among the metal oxides alone it was hardly better than predicting no change. Barriers for electrons failed the same check (1.6 eV off, no better than no change), and oxynitrides, the interface's own dipole and the other properties are unchecked.", "properties": {"barrier for holes": {"bar": "missed, with an error in a change of 0.63 eV, where 0.5 was allowed and predicting no change gives 1.03", "least_change_taken_as_resolved": "0.65 eV"}}, "failed": {"barrier for electrons": "an error in a change of 1.63 eV, against a bar of 0.50 and 1.60 for predicting no change"}}, "known_limit": "Against 12 measured cases on GaN and SiC, ten of this method's conduction edges were within about 0.8 eV, as often high as low. MgO's was about 3 eV too low, and that of an oxide of Al and Ti 1.5 eV too high. So a change in the barrier for electrons between insulators was no better than predicting none.", "caveats": ["By our own rule, a cell is partly crystallised if its cations' strongest Bragg peak is over half a perfect crystal's. Glassy ones have 0.15 to 0.4 of it, and some lie between.", "The hybrid's gaps of these glasses can miss those of real films by about 2 eV either way. Silica's is 9.9 eV against a measured 8.9 (Afanas'ev and Stesmans, 2000), and MgO's barriers on GaN are 2.3 eV for holes and 0.1 for electrons, against a measured 1.2 and 2.8 (Supardan and colleagues, 2019)."], "quench_ps": 13.8, "partly_crystallised": false, "strongest_bragg_peak_of_the_cations": 0.17, "barriers_ev": {"electrons": -1.651, "holes": 2.112}, "r2scan_gap_at_one_k_point_ev": 1.404, "largest_force_left_ev_angstrom": 0.049, "structure_from_learned_potential": {"lattice_angstrom": [[9.228, 5.328, 0.0], [-9.228, 5.328, 0.0], [0.0, 0.0, 46.325]], "sites_fractional": [["Si", 0.0017, 0.506, 0.5913], ["Si", 0.169, 0.8375, 0.5914], ["Si", 0.0026, 0.0061, 0.5925], ["Si", 0.1663, 0.3367, 0.593], ["Si", 0.3335, 0.672, 0.5909], ["Si", 0.3326, 0.1694, 0.5933], ["Si", 0.4997, 0.5036, 0.5902], ["Si", 0.6687, 0.8379, 0.5923], ["Si", 0.501, 0.003, 0.5912], ["Si", 0.6704, 0.3363, 0.5905], ["Si", 0.8371, 0.6735, 0.5899], ["Si", 0.8336, 0.1689, 0.5916], ["C", 0.1674, 0.6707, 0.5776], ["C", 0.3346, 0.0037, 0.5784], ["C", 0.1674, 0.1705, 0.5785], ["C", 0.3325, 0.5031, 0.578], ["C", 0.5022, 0.8367, 0.5776], ["C", 0.5008, 0.3356, 0.5786], ["C", 0.6682, 0.6707, 0.5777], ["C", 0.8352, 0.003, 0.5784], ["C", 0.6678, 0.1686, 0.5775], ["C", 0.8356, 0.5053, 0.5772], ["C", 0.0035, 0.8399, 0.578], ["C", 0.9999, 0.3372, 0.5787], ["Si", 0.1668, 0.6673, 0.5371], ["Si", 0.3334, 0.0007, 0.5376], ["Si", 0.1666, 0.1672, 0.5378], ["Si", 0.3328, 0.5002, 0.5374], ["Si", 0.5006, 0.8339, 0.5373], ["Si", 0.4997, 0.3333, 0.5375], ["Si", 0.6668, 0.6675, 0.5371], ["Si", 0.8336, 0.0004, 0.5376], ["Si", 0.6668, 0.1667, 0.5371], ["Si", 0.8337, 0.5008, 0.5369], ["Si", 0.0009, 0.8349, 0.5372], ["Si", 0.9999, 0.3338, 0.5377], ["C", 0.1667, 0.5, 0.5237], ["C", 0.3333, 0.8333, 0.5237], ["C", 0.1667, 1.0, 0.5237], ["C", 0.3333, 0.3333, 0.5237], ["C", 0.5, 0.6667, 0.5237], ["C", 0.5, 0.1667, 0.5237], ["C", 0.6667, 0.5, 0.5237], ["C", 0.8333, 0.8333, 0.5237], ["C", 0.6667, 1.0, 0.5237], ["C", 0.8333, 0.3333, 0.5237], ["C", 0.0, 0.6667, 0.5237], ["C", 0.0, 0.1667, 0.5237], ["Si", 0.1667, 0.5, 0.4829], ["Si", 0.3333, 0.8333, 0.4829], ["Si", 0.1667, 1.0, 0.4829], ["Si", 0.3333, 0.3333, 0.4829], ["Si", 0.5, 0.6667, 0.4829], ["Si", 0.5, 0.1667, 0.4829], ["Si", 0.6667, 0.5, 0.4829], ["Si", 0.8333, 0.8333, 0.4829], ["Si", 0.6667, 1.0, 0.4829], ["Si", 0.8333, 0.3333, 0.4829], ["Si", 0.0, 0.6667, 0.4829], ["Si", 0.0, 0.1667, 0.4829], ["C", 0.1667, 0.6667, 0.4692], ["C", 0.3333, 0.0, 0.4692], ["C", 0.1667, 0.1667, 0.4692], ["C", 0.3333, 0.5, 0.4692], ["C", 0.5, 0.8333, 0.4692], ["C", 0.5, 0.3333, 0.4692], ["C", 0.6667, 0.6667, 0.4692], ["C", 0.8333, 0.0, 0.4692], ["C", 0.6667, 0.1667, 0.4692], ["C", 0.8333, 0.5, 0.4692], ["C", 0.0, 0.8333, 0.4692], ["C", 0.0, 0.3333, 0.4692], ["Si", 0.1667, 0.6667, 0.4285], ["Si", 0.3333, 0.0, 0.4285], ["Si", 0.1667, 0.1667, 0.4285], ["Si", 0.3333, 0.5, 0.4285], ["Si", 0.5, 0.8333, 0.4285], ["Si", 0.5, 0.3333, 0.4285], ["Si", 0.6667, 0.6667, 0.4285], ["Si", 0.8333, 0.0, 0.4285], ["Si", 0.6667, 0.1667, 0.4285], ["Si", 0.8333, 0.5, 0.4285], ["Si", 0.0, 0.8333, 0.4285], ["Si", 0.0, 0.3333, 0.4285], ["C", 1.0, 0.5, 0.415], ["C", 0.1667, 0.8333, 0.415], ["C", 0.0, 0.0, 0.415], ["C", 0.1667, 0.3333, 0.415], ["C", 0.3333, 0.6667, 0.415], ["C", 0.3333, 0.1667, 0.415], ["C", 0.5, 0.5, 0.415], ["C", 0.6667, 0.8333, 0.415], ["C", 0.5, 1.0, 0.415], ["C", 0.6667, 0.3333, 0.415], ["C", 0.8333, 0.6667, 0.415], ["C", 0.8333, 0.1667, 0.415], ["Si", 1.0, 0.5, 0.3742], ["Si", 0.1667, 0.8333, 0.3742], ["Si", 0.0, 0.0, 0.3742], ["Si", 0.1667, 0.3333, 0.3742], ["Si", 0.3333, 0.6667, 0.3742], ["Si", 0.3333, 0.1667, 0.3742], ["Si", 0.5, 0.5, 0.3742], ["Si", 0.6667, 0.8333, 0.3742], ["Si", 0.5, 1.0, 0.3742], ["Si", 0.6667, 0.3333, 0.3742], ["Si", 0.8333, 0.6667, 0.3742], ["Si", 0.8333, 0.1667, 0.3742], ["C", 0.1667, 0.6667, 0.3605], ["C", 0.3333, 0.0, 0.3605], ["C", 0.1667, 0.1667, 0.3605], ["C", 0.3333, 0.5, 0.3605], ["C", 0.5, 0.8333, 0.3605], ["C", 0.5, 0.3333, 0.3605], ["C", 0.6667, 0.6667, 0.3605], ["C", 0.8333, 0.0, 0.3605], ["C", 0.6667, 0.1667, 0.3605], ["C", 0.8333, 0.5, 0.3605], ["C", 0.0, 0.8333, 0.3605], ["C", 0.0, 0.3333, 0.3605], ["H", 0.1667, 0.6667, 0.3374], ["H", 0.3333, 0.0, 0.3374], ["H", 0.1667, 0.1667, 0.3374], ["H", 0.3333, 0.5, 0.3374], ["H", 0.5, 0.8333, 0.3374], ["H", 0.5, 0.3333, 0.3374], ["H", 0.6667, 0.6667, 0.3374], ["H", 0.8333, 0.0, 0.3374], ["H", 0.6667, 0.1667, 0.3374], ["H", 0.8333, 0.5, 0.3374], ["H", 0.0, 0.8333, 0.3374], ["H", 0.0, 0.3333, 0.3374], ["Si", 0.9953, 0.495, 0.9995], ["Si", 0.1636, 0.8301, 0.0016], ["Si", 0.9966, 0.9982, 0.0014], ["Si", 0.1662, 0.331, 0.9991], ["Si", 0.3314, 0.6662, 0.0003], ["Si", 0.328, 0.1619, 0.9999], ["Si", 0.4994, 0.4994, 0.0007], ["Si", 0.6655, 0.8338, 0.0002], ["Si", 0.4977, 0.9998, 0.9996], ["Si", 0.6667, 0.3339, 0.0015], ["Si", 0.833, 0.6641, 0.9989], ["Si", 0.8338, 0.1632, 0.0007], ["C", 0.1636, 0.6632, 0.0133], ["C", 0.3317, 0.9981, 0.0138], ["C", 0.1645, 0.1643, 0.0139], ["C", 0.3325, 0.5002, 0.0135], ["C", 0.4987, 0.8339, 0.0133], ["C", 0.4961, 0.3303, 0.0135], ["C", 0.6666, 0.6664, 0.013], ["C", 0.8307, 0.9968, 0.0144], ["C", 0.6649, 0.1641, 0.0135], ["C", 0.8324, 0.5, 0.0141], ["C", 0.9978, 0.8312, 0.0138], ["C", 0.0, 0.3314, 0.0136], ["Si", 0.1659, 0.6656, 0.0543], ["Si", 0.3334, 0.0001, 0.0545], ["Si", 0.1665, 0.1665, 0.0544], ["Si", 0.3329, 0.5, 0.0542], ["Si", 0.4999, 0.8338, 0.0542], ["Si", 0.4989, 0.3327, 0.0543], ["Si", 0.6668, 0.6666, 0.0541], ["Si", 0.8329, 0.9995, 0.0547], ["Si", 0.6661, 0.1659, 0.0543], ["Si", 0.8334, 0.5004, 0.0544], ["Si", 0.9994, 0.8327, 0.0545], ["Si", 0.0003, 0.3332, 0.0541], ["C", 0.1667, 0.5, 0.0678], ["C", 0.3333, 0.8333, 0.0678], ["C", 0.1667, 1.0, 0.0678], ["C", 0.3333, 0.3333, 0.0678], ["C", 0.5, 0.6667, 0.0678], ["C", 0.5, 0.1667, 0.0678], ["C", 0.6667, 0.5, 0.0678], ["C", 0.8333, 0.8333, 0.0678], ["C", 0.6667, 1.0, 0.0678], ["C", 0.8333, 0.3333, 0.0678], ["C", 0.0, 0.6667, 0.0678], ["C", 0.0, 0.1667, 0.0678], ["Si", 0.1667, 0.5, 0.1087], ["Si", 0.3333, 0.8333, 0.1087], ["Si", 0.1667, 1.0, 0.1087], ["Si", 0.3333, 0.3333, 0.1087], ["Si", 0.5, 0.6667, 0.1087], ["Si", 0.5, 0.1667, 0.1087], ["Si", 0.6667, 0.5, 0.1087], ["Si", 0.8333, 0.8333, 0.1087], ["Si", 0.6667, 1.0, 0.1087], ["Si", 0.8333, 0.3333, 0.1087], ["Si", 0.0, 0.6667, 0.1087], ["Si", 0.0, 0.1667, 0.1087], ["C", 0.1667, 0.6667, 0.1223], ["C", 0.3333, 0.0, 0.1223], ["C", 0.1667, 0.1667, 0.1223], ["C", 0.3333, 0.5, 0.1223], ["C", 0.5, 0.8333, 0.1223], ["C", 0.5, 0.3333, 0.1223], ["C", 0.6667, 0.6667, 0.1223], ["C", 0.8333, 0.0, 0.1223], ["C", 0.6667, 0.1667, 0.1223], ["C", 0.8333, 0.5, 0.1223], ["C", 0.0, 0.8333, 0.1223], ["C", 0.0, 0.3333, 0.1223], ["Si", 0.1667, 0.6667, 0.1631], ["Si", 0.3333, 0.0, 0.1631], ["Si", 0.1667, 0.1667, 0.1631], ["Si", 0.3333, 0.5, 0.1631], ["Si", 0.5, 0.8333, 0.1631], ["Si", 0.5, 0.3333, 0.1631], ["Si", 0.6667, 0.6667, 0.1631], ["Si", 0.8333, 0.0, 0.1631], ["Si", 0.6667, 0.1667, 0.1631], ["Si", 0.8333, 0.5, 0.1631], ["Si", 0.0, 0.8333, 0.1631], ["Si", 0.0, 0.3333, 0.1631], ["C", 1.0, 0.5, 0.1765], ["C", 0.1667, 0.8333, 0.1765], ["C", 0.0, 0.0, 0.1765], ["C", 0.1667, 0.3333, 0.1765], ["C", 0.3333, 0.6667, 0.1765], ["C", 0.3333, 0.1667, 0.1765], ["C", 0.5, 0.5, 0.1765], ["C", 0.6667, 0.8333, 0.1765], ["C", 0.5, 1.0, 0.1765], ["C", 0.6667, 0.3333, 0.1765], ["C", 0.8333, 0.6667, 0.1765], ["C", 0.8333, 0.1667, 0.1765], ["Si", 1.0, 0.5, 0.2174], ["Si", 0.1667, 0.8333, 0.2174], ["Si", 0.0, 0.0, 0.2174], ["Si", 0.1667, 0.3333, 0.2174], ["Si", 0.3333, 0.6667, 0.2174], ["Si", 0.3333, 0.1667, 0.2174], ["Si", 0.5, 0.5, 0.2174], ["Si", 0.6667, 0.8333, 0.2174], ["Si", 0.5, 1.0, 0.2174], ["Si", 0.6667, 0.3333, 0.2174], ["Si", 0.8333, 0.6667, 0.2174], ["Si", 0.8333, 0.1667, 0.2174], ["C", 0.1667, 0.6667, 0.231], ["C", 0.3333, 0.0, 0.231], ["C", 0.1667, 0.1667, 0.231], ["C", 0.3333, 0.5, 0.231], ["C", 0.5, 0.8333, 0.231], ["C", 0.5, 0.3333, 0.231], ["C", 0.6667, 0.6667, 0.231], ["C", 0.8333, 0.0, 0.231], ["C", 0.6667, 0.1667, 0.231], ["C", 0.8333, 0.5, 0.231], ["C", 0.0, 0.8333, 0.231], ["C", 0.0, 0.3333, 0.231], ["H", 0.1667, 0.6667, 0.2541], ["H", 0.3333, 0.0, 0.2541], ["H", 0.1667, 0.1667, 0.2541], ["H", 0.3333, 0.5, 0.2541], ["H", 0.5, 0.8333, 0.2541], ["H", 0.5, 0.3333, 0.2541], ["H", 0.6667, 0.6667, 0.2541], ["H", 0.8333, 0.0, 0.2541], ["H", 0.6667, 0.1667, 0.2541], ["H", 0.8333, 0.5, 0.2541], ["H", 0.0, 0.8333, 0.2541], ["H", 0.0, 0.3333, 0.2541], ["Ga", 0.0246, 0.6832, 0.6513], ["Ga", 0.4718, 0.1817, 0.8828], ["O", 0.0023, 0.5189, 0.6268], ["O", 0.9937, 0.3237, 0.6859], ["O", 0.4758, 0.2688, 0.9153], ["O", 0.6642, 0.5732, 0.7798], ["O", 0.7976, 0.9783, 0.6781], ["O", 0.1705, 0.4775, 0.869], ["O", 0.8343, 0.2641, 0.8633], ["O", 0.1325, 0.1881, 0.8859], ["O", 0.228, 0.4516, 0.7341], ["O", 0.0027, 0.3507, 0.9144], ["O", 0.4032, 0.7703, 0.9142], ["O", 0.5034, 0.5162, 0.626], ["O", 0.9066, 0.0631, 0.843], ["O", 0.8336, 0.6344, 0.7345], ["O", 0.671, 0.3343, 0.9666], ["O", 0.8074, 0.0145, 0.905], ["Ga", 0.8237, 0.9113, 0.9388], ["Ga", 0.4887, 0.6722, 0.6433], ["Ga", 0.8255, 0.6508, 0.9252], ["O", 0.1623, 0.3362, 0.6277], ["Ga", 0.8181, 0.3154, 0.7395], ["O", 0.1501, 0.2107, 0.7632], ["Ga", 0.4671, 0.3663, 0.823], ["O", 0.5286, 0.3645, 0.6773], ["O", 0.5245, 0.9045, 0.6781], ["O", 0.6609, 0.8213, 0.7326], ["O", 0.3483, 0.4493, 0.9163], ["O", 0.86, 0.5355, 0.673], ["Ga", 0.8611, 0.6812, 0.6973], ["O", 0.4154, 0.2056, 0.792], ["Ga", 0.3993, 0.834, 0.7775], ["In", 0.673, 0.5033, 0.6478], ["In", 0.1814, 0.1315, 0.8436], ["Ga", 0.665, 0.4571, 0.7472], ["Ga", 0.3408, 0.3294, 0.9462], ["O", 0.8346, 0.9877, 0.7851], ["N", 0.5363, 0.7712, 0.7845], ["Ga", 0.6656, 0.0191, 0.6502], ["N", 0.6692, 0.8394, 0.6299], ["O", 0.9825, 0.4839, 0.9648], ["O", 0.6624, 0.1214, 0.8132], ["Ga", 0.6853, 0.9665, 0.7588], ["O", 0.535, 0.016, 0.7615], ["O", 0.2712, 0.3507, 0.6865], ["O", 0.2093, 0.5847, 0.8131], ["Ga", 0.9552, 0.0155, 0.8836], ["O", 0.2027, 0.768, 0.8628], ["O", 0.988, 0.9083, 0.9175], ["Ga", 0.2241, 0.2769, 0.7255], ["O", 0.496, 0.4961, 0.965], ["O", 0.3982, 0.2122, 0.8511], ["O", 0.6796, 0.1791, 0.6735], ["O", 0.8466, 0.6853, 0.6257], ["Ga", 0.084, 0.8164, 0.8884], ["O", 0.0014, 0.0078, 0.6286], ["Ga", 0.8476, 0.8596, 0.6515], ["O", 0.6874, 0.344, 0.6254], ["O", 0.4831, 0.0011, 0.9628], ["Ga", 0.1673, 0.7319, 0.8229], ["O", 0.3375, 0.6815, 0.6262], ["Ga", 0.1694, 0.3647, 0.9], ["Ga", 0.5384, 0.2056, 0.691], ["Ga", 0.9675, 0.1647, 0.7701], ["O", 0.0812, 0.1049, 0.7008], ["N", 0.935, 0.6283, 0.8975], ["O", 0.1662, 0.6872, 0.6773], ["Ga", 0.7208, 0.1203, 0.8914], ["In", 0.0348, 0.7086, 0.7566], ["O", 0.8404, 0.6696, 0.9641], ["Ga", 0.2702, 0.4834, 0.8361], ["O", 0.7117, 0.6919, 0.6781], ["O", 0.7651, 0.7547, 0.8264], ["O", 0.8376, 0.1539, 0.966], ["O", 0.9856, 0.6732, 0.8051], ["Ga", 0.1518, 0.9838, 0.9441], ["O", 0.1804, 0.3285, 0.9645], ["Ga", 0.5318, 0.1888, 0.9446], ["In", 0.8633, 0.3455, 0.6548], ["Ga", 0.2302, 0.0899, 0.7723], ["O", 0.3267, 0.1664, 0.6281], ["O", 0.9912, 0.9925, 0.9658], ["O", 0.5065, 0.8185, 0.8482], ["In", 0.9692, 0.4691, 0.8822], ["O", 0.7027, 0.7231, 0.9187], ["In", 0.4945, 0.6562, 0.9357], ["Ga", 0.6088, 0.8059, 0.6946], ["O", 0.3492, 0.0435, 0.6853], ["Ga", 0.2145, 0.018, 0.7135], ["O", 0.5247, 0.5036, 0.7332], ["O", 0.0379, 0.9224, 0.8624], ["Ga", 0.9118, 0.9322, 0.8154], ["N", 0.8415, 0.1486, 0.7387], ["O", 0.6647, 0.3183, 0.7207], ["O", 0.7061, 0.2226, 0.9216], ["Ga", 0.3214, 0.8319, 0.9434], ["O", 0.9954, 0.8278, 0.6739], ["N", 0.1441, 0.9259, 0.748], ["Ga", 0.8551, 0.1981, 0.8277], ["O", 0.1672, 0.8311, 0.627], ["O", 0.2466, 0.92, 0.9149], ["O", 0.1676, 0.8339, 0.9657], ["Ga", 0.4669, 0.4772, 0.6946], ["Ga", 0.3896, 0.8295, 0.8788], ["O", 0.6598, 0.4275, 0.8302], ["O", 0.3452, 0.9, 0.8111], ["Ga", 0.578, 0.6603, 0.7582], ["Ga", 0.8765, 0.3141, 0.9449], ["O", 0.1032, 0.0058, 0.8063], ["In", 0.1834, 0.1906, 0.6541], ["O", 0.3388, 0.6837, 0.9648], ["N", 0.3242, 0.1542, 0.9617], ["O", 0.5037, 0.0025, 0.6265], ["Ga", 0.781, 0.5936, 0.8122], ["O", 0.7251, 0.3501, 0.7725], ["O", 0.6645, 0.8401, 0.9645], ["O", 0.2595, 0.3205, 0.8199], ["O", 0.2351, 0.7087, 0.7602], ["O", 0.3437, 0.1993, 0.731], ["Ga", 0.5708, 0.1804, 0.784], ["Ga", 0.513, 0.9898, 0.8349], ["In", 0.1426, 0.488, 0.7712], ["In", 0.3378, 0.8752, 0.6581], ["N", 0.4408, 0.6296, 0.6827], ["O", 0.9841, 0.4895, 0.7448], ["O", 0.4686, 0.5469, 0.8366], ["O", 0.8257, 0.1648, 0.6271], ["Ga", 0.5758, 0.7297, 0.8223], ["Ga", 0.9192, 0.1354, 0.7014], ["O", 0.9775, 0.2975, 0.7976], ["In", 0.2028, 0.5211, 0.6919], ["N", 0.5241, 0.041, 0.8751]]}, "structure_after_r2scan": {"lattice_angstrom": [[9.228, 5.328, 0.0], [-9.228, 5.328, 0.0], [0.0, 0.0, 46.325]], "sites_fractional": [["Si", 0.0021, 0.5042, 0.591], ["Si", 0.1693, 0.8356, 0.5913], ["Si", 0.0031, 0.0043, 0.5922], ["Si", 0.1668, 0.3353, 0.5929], ["Si", 0.334, 0.6705, 0.5907], ["Si", 0.3336, 0.168, 0.593], ["Si", 0.5002, 0.5017, 0.59], ["Si", 0.6689, 0.8361, 0.592], ["Si", 0.5015, 0.0016, 0.5911], ["Si", 0.6709, 0.3342, 0.5903], ["Si", 0.8373, 0.672, 0.5897], ["Si", 0.834, 0.1672, 0.5913], ["C", 0.1679, 0.6692, 0.5776], ["C", 0.3348, 0.0021, 0.5785], ["C", 0.168, 0.1693, 0.5786], ["C", 0.3331, 0.5018, 0.5781], ["C", 0.5023, 0.8354, 0.5776], ["C", 0.5016, 0.3343, 0.5785], ["C", 0.6684, 0.6691, 0.5776], ["C", 0.8357, 0.0015, 0.5783], ["C", 0.6681, 0.167, 0.5774], ["C", 0.8359, 0.5039, 0.5773], ["C", 0.0038, 0.8382, 0.578], ["C", 0.0004, 0.3357, 0.5787], ["Si", 0.1669, 0.667, 0.537], ["Si", 0.3334, 0.0003, 0.5375], ["Si", 0.1666, 0.1669, 0.5377], ["Si", 0.3328, 0.5, 0.5373], ["Si", 0.5007, 0.8337, 0.5372], ["Si", 0.4999, 0.3331, 0.5374], ["Si", 0.6669, 0.6673, 0.537], ["Si", 0.8337, 0.0001, 0.5374], ["Si", 0.6668, 0.1664, 0.537], ["Si", 0.8338, 0.5006, 0.5369], ["Si", 0.001, 0.8346, 0.5372], ["Si", 0.0, 0.3336, 0.5376], ["C", 0.1667, 0.5, 0.5237], ["C", 0.3333, 0.8333, 0.5237], ["C", 0.1667, 1.0, 0.5237], ["C", 0.3333, 0.3333, 0.5237], ["C", 0.5, 0.6667, 0.5237], ["C", 0.5, 0.1667, 0.5237], ["C", 0.6667, 0.5, 0.5237], ["C", 0.8333, 0.8333, 0.5237], ["C", 0.6667, 1.0, 0.5237], ["C", 0.8333, 0.3333, 0.5237], ["C", 0.0, 0.6667, 0.5237], ["C", 0.0, 0.1667, 0.5237], ["Si", 0.1667, 0.5, 0.4829], ["Si", 0.3333, 0.8333, 0.4829], ["Si", 0.1667, 1.0, 0.4829], ["Si", 0.3333, 0.3333, 0.4829], ["Si", 0.5, 0.6667, 0.4829], ["Si", 0.5, 0.1667, 0.4829], ["Si", 0.6667, 0.5, 0.4829], ["Si", 0.8333, 0.8333, 0.4829], ["Si", 0.6667, 1.0, 0.4829], ["Si", 0.8333, 0.3333, 0.4829], ["Si", 0.0, 0.6667, 0.4829], ["Si", 0.0, 0.1667, 0.4829], ["C", 0.1667, 0.6667, 0.4692], ["C", 0.3333, 0.0, 0.4692], ["C", 0.1667, 0.1667, 0.4692], ["C", 0.3333, 0.5, 0.4692], ["C", 0.5, 0.8333, 0.4692], ["C", 0.5, 0.3333, 0.4692], ["C", 0.6667, 0.6667, 0.4692], ["C", 0.8333, 0.0, 0.4692], ["C", 0.6667, 0.1667, 0.4692], ["C", 0.8333, 0.5, 0.4692], ["C", 0.0, 0.8333, 0.4692], ["C", 0.0, 0.3333, 0.4692], ["Si", 0.1667, 0.6667, 0.4285], ["Si", 0.3333, 0.0, 0.4285], ["Si", 0.1667, 0.1667, 0.4285], ["Si", 0.3333, 0.5, 0.4285], ["Si", 0.5, 0.8333, 0.4285], ["Si", 0.5, 0.3333, 0.4285], ["Si", 0.6667, 0.6667, 0.4285], ["Si", 0.8333, 0.0, 0.4285], ["Si", 0.6667, 0.1667, 0.4285], ["Si", 0.8333, 0.5, 0.4285], ["Si", 0.0, 0.8333, 0.4285], ["Si", 0.0, 0.3333, 0.4285], ["C", 1.0, 0.5, 0.415], ["C", 0.1667, 0.8333, 0.415], ["C", 0.0, 0.0, 0.415], ["C", 0.1667, 0.3333, 0.415], ["C", 0.3333, 0.6667, 0.415], ["C", 0.3333, 0.1667, 0.415], ["C", 0.5, 0.5, 0.415], ["C", 0.6667, 0.8333, 0.415], ["C", 0.5, 1.0, 0.415], ["C", 0.6667, 0.3333, 0.415], ["C", 0.8333, 0.6667, 0.415], ["C", 0.8333, 0.1667, 0.415], ["Si", 1.0, 0.5, 0.3742], ["Si", 0.1667, 0.8333, 0.3742], ["Si", 0.0, 0.0, 0.3742], ["Si", 0.1667, 0.3333, 0.3742], ["Si", 0.3333, 0.6667, 0.3742], ["Si", 0.3333, 0.1667, 0.3742], ["Si", 0.5, 0.5, 0.3742], ["Si", 0.6667, 0.8333, 0.3742], ["Si", 0.5, 1.0, 0.3742], ["Si", 0.6667, 0.3333, 0.3742], ["Si", 0.8333, 0.6667, 0.3742], ["Si", 0.8333, 0.1667, 0.3742], ["C", 0.1667, 0.6667, 0.3605], ["C", 0.3333, 0.0, 0.3605], ["C", 0.1667, 0.1667, 0.3605], ["C", 0.3333, 0.5, 0.3605], ["C", 0.5, 0.8333, 0.3605], ["C", 0.5, 0.3333, 0.3605], ["C", 0.6667, 0.6667, 0.3605], ["C", 0.8333, 0.0, 0.3605], ["C", 0.6667, 0.1667, 0.3605], ["C", 0.8333, 0.5, 0.3605], ["C", 0.0, 0.8333, 0.3605], ["C", 0.0, 0.3333, 0.3605], ["H", 0.1667, 0.6667, 0.3374], ["H", 0.3333, 0.0, 0.3374], ["H", 0.1667, 0.1667, 0.3374], ["H", 0.3333, 0.5, 0.3374], ["H", 0.5, 0.8333, 0.3374], ["H", 0.5, 0.3333, 0.3374], ["H", 0.6667, 0.6667, 0.3374], ["H", 0.8333, 0.0, 0.3374], ["H", 0.6667, 0.1667, 0.3374], ["H", 0.8333, 0.5, 0.3374], ["H", 0.0, 0.8333, 0.3374], ["H", 0.0, 0.3333, 0.3374], ["Si", 0.9946, 0.4936, 0.9994], ["Si", 0.1633, 0.8285, 0.0014], ["Si", 0.9963, 0.9975, 0.0012], ["Si", 0.1651, 0.33, 0.9995], ["Si", 0.3309, 0.6647, 0.0004], ["Si", 0.3275, 0.1604, 0.0], ["Si", 0.4989, 0.4979, 0.001], ["Si", 0.6647, 0.8322, 0.0004], ["Si", 0.4975, 0.9984, 0.9997], ["Si", 0.6663, 0.3328, 0.0012], ["Si", 0.833, 0.6635, 0.9989], ["Si", 0.8329, 0.1617, 0.0007], ["C", 0.1629, 0.6619, 0.0132], ["C", 0.3313, 0.9966, 0.0137], ["C", 0.1639, 0.1633, 0.0139], ["C", 0.332, 0.4989, 0.0135], ["C", 0.4983, 0.8327, 0.0133], ["C", 0.4962, 0.3292, 0.0135], ["C", 0.6663, 0.6653, 0.013], ["C", 0.8304, 0.9957, 0.0143], ["C", 0.6647, 0.1634, 0.0134], ["C", 0.8319, 0.4989, 0.0139], ["C", 0.9981, 0.8307, 0.0136], ["C", 0.9991, 0.3303, 0.0136], ["Si", 0.1656, 0.6653, 0.0542], ["Si", 0.3332, 0.9998, 0.0545], ["Si", 0.1662, 0.1661, 0.0544], ["Si", 0.3328, 0.4999, 0.0542], ["Si", 0.4999, 0.8336, 0.0543], ["Si", 0.4989, 0.3324, 0.0543], ["Si", 0.6668, 0.6664, 0.0541], ["Si", 0.8328, 0.9992, 0.0547], ["Si", 0.6661, 0.1657, 0.0543], ["Si", 0.8332, 0.5001, 0.0543], ["Si", 0.9995, 0.8326, 0.0544], ["Si", 0.0001, 0.333, 0.0541], ["C", 0.1667, 0.5, 0.0678], ["C", 0.3333, 0.8333, 0.0678], ["C", 0.1667, 1.0, 0.0678], ["C", 0.3333, 0.3333, 0.0678], ["C", 0.5, 0.6667, 0.0678], ["C", 0.5, 0.1667, 0.0678], ["C", 0.6667, 0.5, 0.0678], ["C", 0.8333, 0.8333, 0.0678], ["C", 0.6667, 1.0, 0.0678], ["C", 0.8333, 0.3333, 0.0678], ["C", 0.0, 0.6667, 0.0678], ["C", 0.0, 0.1667, 0.0678], ["Si", 0.1667, 0.5, 0.1087], ["Si", 0.3333, 0.8333, 0.1087], ["Si", 0.1667, 1.0, 0.1087], ["Si", 0.3333, 0.3333, 0.1087], ["Si", 0.5, 0.6667, 0.1087], ["Si", 0.5, 0.1667, 0.1087], ["Si", 0.6667, 0.5, 0.1087], ["Si", 0.8333, 0.8333, 0.1087], ["Si", 0.6667, 1.0, 0.1087], ["Si", 0.8333, 0.3333, 0.1087], ["Si", 0.0, 0.6667, 0.1087], ["Si", 0.0, 0.1667, 0.1087], ["C", 0.1667, 0.6667, 0.1223], ["C", 0.3333, 0.0, 0.1223], ["C", 0.1667, 0.1667, 0.1223], ["C", 0.3333, 0.5, 0.1223], ["C", 0.5, 0.8333, 0.1223], ["C", 0.5, 0.3333, 0.1223], ["C", 0.6667, 0.6667, 0.1223], ["C", 0.8333, 0.0, 0.1223], ["C", 0.6667, 0.1667, 0.1223], ["C", 0.8333, 0.5, 0.1223], ["C", 0.0, 0.8333, 0.1223], ["C", 0.0, 0.3333, 0.1223], ["Si", 0.1667, 0.6667, 0.1631], ["Si", 0.3333, 0.0, 0.1631], ["Si", 0.1667, 0.1667, 0.1631], ["Si", 0.3333, 0.5, 0.1631], ["Si", 0.5, 0.8333, 0.1631], ["Si", 0.5, 0.3333, 0.1631], ["Si", 0.6667, 0.6667, 0.1631], ["Si", 0.8333, 0.0, 0.1631], ["Si", 0.6667, 0.1667, 0.1631], ["Si", 0.8333, 0.5, 0.1631], ["Si", 0.0, 0.8333, 0.1631], ["Si", 0.0, 0.3333, 0.1631], ["C", 1.0, 0.5, 0.1765], ["C", 0.1667, 0.8333, 0.1765], ["C", 0.0, 0.0, 0.1765], ["C", 0.1667, 0.3333, 0.1765], ["C", 0.3333, 0.6667, 0.1765], ["C", 0.3333, 0.1667, 0.1765], ["C", 0.5, 0.5, 0.1765], ["C", 0.6667, 0.8333, 0.1765], ["C", 0.5, 1.0, 0.1765], ["C", 0.6667, 0.3333, 0.1765], ["C", 0.8333, 0.6667, 0.1765], ["C", 0.8333, 0.1667, 0.1765], ["Si", 1.0, 0.5, 0.2174], ["Si", 0.1667, 0.8333, 0.2174], ["Si", 0.0, 0.0, 0.2174], ["Si", 0.1667, 0.3333, 0.2174], ["Si", 0.3333, 0.6667, 0.2174], ["Si", 0.3333, 0.1667, 0.2174], ["Si", 0.5, 0.5, 0.2174], ["Si", 0.6667, 0.8333, 0.2174], ["Si", 0.5, 1.0, 0.2174], ["Si", 0.6667, 0.3333, 0.2174], ["Si", 0.8333, 0.6667, 0.2174], ["Si", 0.8333, 0.1667, 0.2174], ["C", 0.1667, 0.6667, 0.231], ["C", 0.3333, 0.0, 0.231], ["C", 0.1667, 0.1667, 0.231], ["C", 0.3333, 0.5, 0.231], ["C", 0.5, 0.8333, 0.231], ["C", 0.5, 0.3333, 0.231], ["C", 0.6667, 0.6667, 0.231], ["C", 0.8333, 0.0, 0.231], ["C", 0.6667, 0.1667, 0.231], ["C", 0.8333, 0.5, 0.231], ["C", 0.0, 0.8333, 0.231], ["C", 0.0, 0.3333, 0.231], ["H", 0.1667, 0.6667, 0.2541], ["H", 0.3333, 0.0, 0.2541], ["H", 0.1667, 0.1667, 0.2541], ["H", 0.3333, 0.5, 0.2541], ["H", 0.5, 0.8333, 0.2541], ["H", 0.5, 0.3333, 0.2541], ["H", 0.6667, 0.6667, 0.2541], ["H", 0.8333, 0.0, 0.2541], ["H", 0.6667, 0.1667, 0.2541], ["H", 0.8333, 0.5, 0.2541], ["H", 0.0, 0.8333, 0.2541], ["H", 0.0, 0.3333, 0.2541], ["Ga", 0.028, 0.6787, 0.6511], ["Ga", 0.4632, 0.1569, 0.8833], ["O", 0.0035, 0.5156, 0.6266], ["O", 0.9961, 0.3171, 0.6855], ["O", 0.4748, 0.2566, 0.914], ["O", 0.6734, 0.5656, 0.779], ["O", 0.8007, 0.973, 0.678], ["O", 0.1712, 0.4639, 0.8685], ["O", 0.8387, 0.2563, 0.8631], ["O", 0.1334, 0.1757, 0.8866], ["O", 0.2306, 0.4431, 0.7336], ["O", 0.0051, 0.3445, 0.9146], ["O", 0.404, 0.7623, 0.9144], ["O", 0.5044, 0.513, 0.626], ["O", 0.9114, 0.0513, 0.8428], ["O", 0.838, 0.6239, 0.7338], ["O", 0.6695, 0.3317, 0.9662], ["O", 0.8117, 0.0094, 0.9052], ["Ga", 0.8224, 0.9075, 0.9395], ["Ga", 0.4897, 0.6682, 0.6429], ["Ga", 0.8381, 0.6597, 0.9249], ["O", 0.1631, 0.334, 0.6278], ["Ga", 0.8218, 0.3065, 0.7392], ["O", 0.1543, 0.202, 0.7632], ["Ga", 0.4682, 0.3482, 0.8234], ["O", 0.5342, 0.36, 0.6775], ["O", 0.5263, 0.898, 0.6779], ["O", 0.6628, 0.8127, 0.7321], ["O", 0.3479, 0.4421, 0.9165], ["O", 0.8617, 0.5309, 0.6725], ["Ga", 0.8638, 0.6762, 0.6969], ["O", 0.4204, 0.195, 0.7915], ["Ga", 0.4061, 0.8227, 0.7777], ["In", 0.6738, 0.4985, 0.6472], ["In", 0.1805, 0.1178, 0.8438], ["Ga", 0.6694, 0.4478, 0.7466], ["Ga", 0.337, 0.3265, 0.9474], ["O", 0.8395, 0.977, 0.7842], ["N", 0.5412, 0.7586, 0.7844], ["Ga", 0.6669, 0.0137, 0.6497], ["N", 0.67, 0.8362, 0.6298], ["O", 0.9826, 0.4818, 0.9645], ["O", 0.668, 0.1102, 0.8132], ["Ga", 0.6914, 0.9584, 0.7581], ["O", 0.5405, 0.0055, 0.7617], ["O", 0.2746, 0.3428, 0.6864], ["O", 0.215, 0.5725, 0.8129], ["Ga", 0.957, 0.0019, 0.8843], ["O", 0.2117, 0.7588, 0.8625], ["O", 0.9864, 0.8957, 0.9181], ["Ga", 0.2275, 0.2687, 0.7253], ["O", 0.4942, 0.4919, 0.9652], ["O", 0.3971, 0.1894, 0.8505], ["O", 0.6827, 0.1733, 0.6735], ["O", 0.8463, 0.6837, 0.6258], ["Ga", 0.0952, 0.8084, 0.888], ["O", 0.0021, 0.0045, 0.6285], ["Ga", 0.8486, 0.8546, 0.6507], ["O", 0.6884, 0.3395, 0.6253], ["O", 0.4836, 0.9989, 0.9626], ["Ga", 0.173, 0.7195, 0.8227], ["O", 0.3394, 0.6798, 0.6262], ["Ga", 0.169, 0.3532, 0.9001], ["Ga", 0.5397, 0.1979, 0.6906], ["Ga", 0.9718, 0.1558, 0.7699], ["O", 0.0837, 0.0977, 0.7008], ["N", 0.9436, 0.6241, 0.8978], ["O", 0.1692, 0.68, 0.6771], ["Ga", 0.7251, 0.1153, 0.8918], ["In", 0.0396, 0.6991, 0.7559], ["O", 0.8411, 0.6706, 0.964], ["Ga", 0.2738, 0.4703, 0.8361], ["O", 0.7152, 0.6885, 0.6779], ["O", 0.7701, 0.7426, 0.8257], ["O", 0.8369, 0.151, 0.9659], ["O", 0.9908, 0.6593, 0.8051], ["Ga", 0.1531, 0.9808, 0.9443], ["O", 0.1777, 0.3266, 0.9647], ["Ga", 0.5319, 0.1862, 0.9445], ["In", 0.8653, 0.3407, 0.6542], ["Ga", 0.2339, 0.0793, 0.7715], ["O", 0.3299, 0.1653, 0.6278], ["O", 0.992, 0.9924, 0.9654], ["O", 0.5142, 0.808, 0.8476], ["In", 0.9714, 0.4611, 0.8824], ["O", 0.7039, 0.7196, 0.9187], ["In", 0.4961, 0.6508, 0.9362], ["Ga", 0.612, 0.8, 0.694], ["O", 0.3501, 0.037, 0.6846], ["Ga", 0.2098, 0.0073, 0.7121], ["O", 0.5279, 0.4947, 0.733], ["O", 0.0421, 0.9112, 0.8629], ["Ga", 0.9146, 0.9208, 0.8147], ["N", 0.8462, 0.1406, 0.7386], ["O", 0.6661, 0.3068, 0.7208], ["O", 0.7101, 0.2206, 0.9211], ["Ga", 0.3244, 0.8285, 0.9436], ["O", 0.0012, 0.8242, 0.6744], ["N", 0.143, 0.9153, 0.747], ["Ga", 0.8606, 0.1879, 0.828], ["O", 0.1679, 0.8277, 0.627], ["O", 0.2529, 0.9199, 0.9143], ["O", 0.169, 0.8318, 0.9653], ["Ga", 0.4697, 0.4709, 0.6945], ["Ga", 0.3989, 0.8161, 0.8783], ["O", 0.662, 0.4137, 0.8293], ["O", 0.3508, 0.8874, 0.8112], ["Ga", 0.5856, 0.6522, 0.7578], ["Ga", 0.8788, 0.3115, 0.9451], ["O", 0.1062, 0.994, 0.8058], ["In", 0.1852, 0.1868, 0.6532], ["O", 0.3386, 0.6803, 0.9649], ["N", 0.3238, 0.1522, 0.9616], ["O", 0.5056, 0.9999, 0.6264], ["Ga", 0.7853, 0.5807, 0.8118], ["O", 0.73, 0.3403, 0.7722], ["O", 0.6628, 0.8372, 0.9646], ["O", 0.262, 0.3064, 0.8203], ["O", 0.2399, 0.7005, 0.7606], ["O", 0.3429, 0.1866, 0.7309], ["Ga", 0.5771, 0.1708, 0.7841], ["Ga", 0.5176, 0.9799, 0.8348], ["In", 0.1474, 0.4788, 0.771], ["In", 0.3402, 0.8691, 0.6574], ["N", 0.4433, 0.6226, 0.6824], ["O", 0.9883, 0.4803, 0.7448], ["O", 0.4721, 0.5324, 0.8363], ["O", 0.8269, 0.1608, 0.6269], ["Ga", 0.5799, 0.7152, 0.8221], ["Ga", 0.9224, 0.1294, 0.701], ["O", 0.9807, 0.2872, 0.7977], ["In", 0.2064, 0.5131, 0.691], ["N", 0.5287, 0.0272, 0.875]]}, "definitions": "The barrier for holes is the channel's valence edge less the insulator's, and that for electrons is the insulator's conduction edge less the channel's. By our own rule, the glass's valence edge passes over one filled level for every 20 anions, which in oxides usually puts it 0.2 to 0.7 eV under the highest, and with nitrogen can put it further. Its conduction edge passes over up to as many empty levels that are spread over fewer than ten atoms.", "run_times": ["r²SCAN and HSE06 on the channel's crystal (8 atoms): 8 s on 16 vCPUs (Intel Xeon).", "melt, quench and vibrations of the glass with PET-MAD, 6 runs (124 atoms): 2,770 to 3,298 s each on 4 vCPUs (AMD EPYC).", "r²SCAN relaxation of the glass in the DFT code, 6 runs (124 atoms): 160 to 546 s each on 16 vCPUs (AMD EPYC, Intel Xeon).", "levels of the glass in the DFT code, once with HSE06 and twice with dielectric-dependent PBE0, 6 runs (124 atoms): 528 to 2,396 s each on 16 vCPUs (AMD EPYC, Intel Xeon).", "melt and quench of the insulator on the channel with PET-MAD, 10 runs (301 atoms): 838 to 1,819 s each on 16 vCPUs (AMD EPYC, Intel Xeon).", "r²SCAN relaxation of the stack in the DFT code, 10 runs (397 atoms): 209 to 415 s each on 16 vCPUs (AMD EPYC, Intel Xeon)."]}